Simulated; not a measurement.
{"material": "amorphous Ga₈₉Sn₁₁ oxide", "nominal_atomic_percent": {"Ga": 34.83, "O": 60.86, "Sn": 4.31}, "how_its_cells_were_made": "The learned potential PET-MAD-S 1.6 cooled 6 melts of about 98 atoms (starting temperature 2800 to 3300 K) at 62 to 72 K/ps, with its pressure corrected to DFT's, to 45% of their starting temperature, and then to 300 K in a few ps. VASP, in r²SCAN+rVV10 without spin, then relaxed each glass's atoms and volume at 0 K. Springs kept the hot anions from pairing. So fast a quench leaves more disorder than a real glass has, and the composition may really crystallise or unmix.", "cell": "Number 4 of 6. One cell's values scatter about the glass's.", "atoms_in_the_cell": {"Ga": 36, "O": 62, "Sn": 4}, "structure": {"method": "A learned potential's quench, last relaxed in r²SCAN+rVV10 by our DFT code.", "cubic_cell_side_angstrom": 10.628, "positions_angstrom": {"Ga": [[7.1, 3.35, 4.05], [8.66, 8.41, 4.22], [4.66, 7.94, 8.47], [4.88, 3.64, 7.52], [2.2, 9.67, 7.47], [1.51, 2.07, 6.01], [4.99, 0.54, 1.58], [0.73, 8.84, 2.19], [9.76, 8.71, 7.1], [6.16, 8.38, 0.45], [8.54, 5.82, 5.98], [7.67, 3.43, 7.32], [1.22, 7.67, 9.45], [3.14, 10.41, 4.51], [6.68, 5.45, 9.83], [1.88, 4.1, 1.6], [2.49, 4.72, 6.47], [1.68, 0.81, 2.06], [8.46, 10.36, 1.63], [6.76, 6.4, 2.88], [10.36, 2.29, 0.49], [6.75, 8.51, 6.45], [3.69, 7.47, 5.49], [0.2, 10.4, 9.91], [8.98, 7.48, 0.42], [5.1, 3.93, 1.58], [3.06, 7.13, 2.43], [9.92, 5.13, 9.11], [8.16, 0.27, 8.28], [8.98, 4.64, 1.48], [3.78, 3.1, 4.28], [9.1, 1.28, 5.82], [3.21, 9.67, 0.1], [2.11, 2.35, 8.87], [7.14, 2.25, 0.09], [0.76, 6.94, 4.91]], "O": [[3.66, 5.02, 8.04], [5.67, 7.39, 1.85], [8.52, 6.24, 9.75], [10.18, 5.53, 5.09], [2.3, 3.58, 10.38], [2.56, 8.6, 1.43], [5.04, 9.81, 0.22], [6.67, 9.78, 7.79], [4.91, 0.04, 5.83], [9.12, 4.73, 7.53], [8.97, 10.25, 6.5], [3.12, 0.74, 0.93], [8.73, 1.39, 0.71], [8.4, 6.37, 1.81], [4.97, 4.96, 0.04], [2.18, 6.48, 6.02], [1.31, 7.37, 3.24], [3.48, 3.57, 2.49], [9.45, 9.75, 8.95], [9.41, 9.15, 2.73], [3.16, 7.38, 9.44], [0.6, 1.56, 9.68], [6.19, 4.65, 2.92], [8.26, 7.49, 6.94], [2.81, 1.57, 4.8], [4.14, 4.06, 5.81], [2.72, 9.07, 5.72], [6.0, 7.3, 9.55], [0.25, 10.5, 1.14], [0.28, 4.86, 2.28], [7.41, 4.06, 0.4], [7.73, 6.79, 4.41], [10.52, 2.13, 5.08], [1.8, 9.6, 9.54], [3.94, 2.11, 8.42], [6.43, 4.43, 8.31], [0.82, 8.31, 7.7], [0.11, 7.95, 0.36], [8.77, 1.94, 7.55], [9.95, 3.98, 10.6], [7.55, 4.25, 5.61], [3.97, 9.69, 8.29], [6.09, 2.3, 6.92], [0.84, 2.43, 2.0], [6.8, 1.14, 9.3], [7.91, 8.98, 0.45], [1.56, 10.24, 3.41], [1.8, 3.93, 4.76], [6.81, 0.15, 2.33], [10.18, 8.26, 5.28], [0.99, 5.85, 9.2], [1.56, 3.36, 7.37], [8.75, 3.6, 3.05], [1.61, 0.75, 7.31], [7.09, 9.27, 4.79], [5.5, 2.35, 3.91], [2.65, 5.8, 1.2], [7.8, 1.56, 4.6], [4.49, 10.42, 3.24], [5.13, 7.55, 6.7], [4.14, 6.93, 3.87], [5.56, 2.21, 1.02]], "Sn": [[5.24, 0.65, 7.76], [6.16, 0.42, 4.3], [10.56, 3.88, 3.98], [3.1, 5.37, 9.9]]}}, "density": {"method": "The volume that VASP's r²SCAN+rVV10 gave after the learned potential's quench.", "known_error": "It was 4% from the measured density (root mean square) in 45 oxide glasses and dense films.", "g_per_cm3": 5.5}, "thermal_conductivity": {"method": "Calculated by the harmonic theory of Allen and Feldman, in r²SCAN+rVV10 without spin, by our plane-wave PAW DFT code. That relaxed the cell's atoms again at its volume, to 0.003 eV/Å, and found its force constants by perturbation theory, at 500 eV and Γ. They were interpolated to 4×4×4 wavevectors, with the long-ranged forces of the Born charges. A mode's diffusivity sums its couplings to the others by the heat flux, and we gave that sum's delta function a Gaussian's standard deviation of 1.1 meV, which is four spacings of the lower half of the modes. The modes have Bose–Einstein statistics, and the structure is frozen at every temperature. Anharmonicity, the long free paths of sound waves, any electrons' heat and a film's interfaces are left out.", "known_error": "It usually reads low, and it failed its check on films. For about 55 bulk oxide glasses at room temperature, it gave a median 0.8 of the measured value, and 0.65 to 1.1 for eight in ten. About a quarter of those were measured as diffusivities, which we multiplied by our own heat capacities. For 19 oxide and nitride films the median was 0.8 too, but that range was 0.5 to 1.6, and it predicted the changes between one laboratory's films no better than assuming none. In–Zn and In–Ga–Zn oxides read 0.45 to 0.75, and no oxide of Hf or Zr could be checked. Other temperatures are nearly unchecked, and the cold values can be much lower still, as Si₃N₄'s was at 100 K.", "at_300_k_w_per_m_k": 0.869, "along_x_y_and_z_at_300_k_w_per_m_k": [0.903, 0.877, 0.827], "by_temperature_w_per_m_k": {"100 K": 0.46, "150 K": 0.622, "200 K": 0.734, "250 K": 0.812, "300 K": 0.869, "400 K": 0.94, "500 K": 0.979, "600 K": 1.0}}, "dielectric_response": {"method": "Perturbation theory in r²SCAN+rVV10 by our DFT code, on a shifted 2×2×2 mesh, with the ions' part from the harmonic modes at Γ. One soft mode can dominate that part in a cell.", "known_error": "These weren't themselves checked against measurements. In 356 oxide cells both constants were a median 2% above those of a method in VASP, whose static constant erred by about 25% against measured oxides. That one was 1.6 to 1.8 times too high for five of nine films with much La or Zr, and only 0.4 to 0.6 of the four highest measured constants, those of Nb₂O₅, SrTa₂O₆, LaLuO₃ and a bismuth borate.", "electronic_dielectric_constant": 3.68, "static_dielectric_constant": 11.6, "mean_born_charges_e": {"Ga": 2.98, "O": -1.99, "Sn": 3.97}}, "run_times": ["r²SCAN+rVV10 relaxation, perturbation theory with a field and Allen–Feldman sums in our DFT code (102 atoms): 801 s on 16 vCPUs (AMD EPYC)."]}